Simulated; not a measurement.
{"formula": "FeTcF6", "space_group": "P-1", "property": "band gap", "method": {"name": "HSE06, without phonons or spin–orbit coupling", "program": "dft", "known_error": "In our tests on 44 magnetic insulators of 3d metals, HSE06 missed the measured gap, mostly an edge of absorption, by 0.7 eV on average, and was usually too wide."}, "notes": ["The least direct gap is taken within one spin.", "HSE06's band edges were sought on its k-mesh, at points where the ground state's bands lie at or near their edges, and where its own levels pointed to a narrower gap. So a place that symmetry doesn't fix is usually taken from those bands, and is only rough.", "An atomic sphere holds only a third to three quarters of a 4d or 5d ion's spin.", "Coordinates of k are in the reciprocal axes of the conventional cell.", "The remaining notes are on the crystal's structure and ground state.", "r²SCAN+U can choose the wrong magnetic order, or give one to a crystal that really has none.", "With a U, an order of the d orbitals can distort a crystal far more than it really does."], "structure": {"cell": {"a": 5.028, "b": 5.075, "c": 5.522, "alpha": 63.56, "beta": 63.07, "gamma": 60.92}, "sites": [["Fe", "1a", 0, 0, 0], ["Tc", "1h", 0.5, 0.5, 0.5], ["F", "2i", 0.1212, 0.392, 0.7459], ["F", "2i", 0.2533, 0.8706, 0.2648], ["F", "2i", 0.4009, 0.7428, 0.7389]], "relaxed_in": "r²SCAN+U (U = 2.5 eV on Fe)", "starting_structure": "a calculated one, made by putting other elements into a structure from the Materials Project or the Crystallography Open Database and relaxing it with the learned potential PET-OMat"}, "values": {"band_gap_eV": 2.21, "gap_type": "between opposite spins", "valence_top_at": "zone-boundary point k = (0, 0, 0.5)", "conduction_bottom_at": "zone-boundary point k = (0.5, 0, 0.5)", "least_direct_gap_eV": 3.13, "least_direct_gap_at": "near k = (0, 0.33, 0.33)", "sizes_of_the_largest_moments_within_atomic_spheres_μB": {"Fe": 3.49, "Tc": 1.76}}, "ground_state": {"method": "r²SCAN+U", "program": "dft", "energy_above_hull_meV_per_atom": 0, "band_gap_eV": 1.51, "magnetic_order": "ferrimagnetic"}, "notes_on_the_results": {"notes": ["The valence top is in the minority spin, and the conduction bottom in the other.", "The remaining notes are on the crystal's structure and ground state.", "The crystal's relaxation began in space group R-3 with 8 atoms in the primitive cell, and didn't keep that symmetry."]}, "run_times": {"this_property": ["HSE06 single point with band energies (8 atoms, 4×4×4 k-mesh, bands at 2 k-points, spin-polarised): 34 s on 16 vCPUs (AMD EPYC)."]}}